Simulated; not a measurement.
{"formula": "CsTl2LaCl6", "space_group": "R3", "property": "electric field gradients and quadrupole couplings", "method": {"name": "r²SCAN+rVV10", "program": "dft", "known_error": "In our tests on 74 crystals, 83 quadrupole couplings of various elements lay typically 10% from the measured ones, and within 25% four times in five, though small ones can be far off."}, "notes": ["The gradients are for atoms at rest. Vzz is the tensor's principal value of largest size. A coupling is the size of eQVzz/h, for the isotope's tabulated quadrupole moment Q (Stone, IAEA, INDC(NDS)-0833, 2021). A site's number counts its element's sites in the structure's order.", "Spin–orbit coupling is left out, which can move the gradients at and beside Tl. In our tests it moved some heavy elements' by next to nothing, and Bi's in Bi₂Se₃ by over half.", "We haven't compared a gradient at Tl1 and Tl2 with measurement, so the known error doesn't cover it.", "The remaining notes are on the crystal's structure and ground state.", "Without spin–orbit coupling, the gap in r²SCAN+rVV10 of a halide of Tl or Pb is typically about 10% too narrow.", "With spin–orbit coupling a gap in r²SCAN+rVV10 is usually too narrow, so it needn't be nearer the real one than the gap without."], "caution": "Some of these results are doubtful; see the notes after them.", "values": {"sites": {"Cs": {"Vzz_1e21_V_per_m2": 7.46, "asymmetry": 0.0, "isotope": "133Cs", "quadrupole_coupling_size_MHz": 0.618, "highest_NQR_line_MHz": 0.133}, "Tl1": {"Vzz_1e21_V_per_m2": 4.99, "asymmetry": 0.0}, "Tl2": {"Vzz_1e21_V_per_m2": -0.8, "asymmetry": 0.0}, "La": {"Vzz_1e21_V_per_m2": 1.34, "asymmetry": 0.0, "isotope": "139La", "quadrupole_coupling_size_MHz": 6.68, "highest_NQR_line_MHz": 1.43}, "Cl1": {"Vzz_1e21_V_per_m2": -1.74, "asymmetry": 0.82, "Vzz_axis": "at 80° to its shortest bond (to La)", "isotope": "35Cl", "quadrupole_coupling_size_MHz": 3.43, "highest_NQR_line_MHz": 1.9}, "Cl2": {"Vzz_1e21_V_per_m2": -2.5, "asymmetry": 0.64, "Vzz_axis": "at right angles to c", "isotope": "35Cl", "quadrupole_coupling_size_MHz": 4.94, "highest_NQR_line_MHz": 2.63}}}, "structure": {"cell": {"a": 8.113, "c": 18.8}, "sites": [["Cs", "3a", 0, 0, 0], ["Tl", "3a", 0, 0, 0.2286], ["Tl", "3a", 0, 0, 0.75], ["La", "3a", 0, 0, 0.5279], ["Cl", "9b", 0.0577, 0.713, 0.124], ["Cl", "9b", 0.0933, 0.3913, 0.2937]], "relaxed_in": "r²SCAN+rVV10", "starting_structure": "a calculated one from the Alexandria database"}, "ground_state": {"method": "r²SCAN+rVV10", "program": "dft", "energy_above_hull_meV_per_atom": 85, "magnetic_order": "none"}, "notes_on_the_results": {"notes": ["By Löwdin's projections, Cl1's p orbital along the axis of Vzz holds 1.86 electrons, and the two across it 1.80 each on average; Cl2's p orbital along the axis of Vzz holds 1.85 electrons, and the two across it 1.80 each on average. These counts move charge from anions to cations, so they compare only between sites with like neighbours, and to about 0.03 electron. In our tests an imbalance of under 0.2 electron followed the gradient poorly.", "Where the asymmetry is near 1, Vzz's sign and axis say little.", "The remaining notes are on the crystal's structure and ground state.", "The crystal's relaxation moved far from the starting structure."]}, "run_times": {"this_property": ["r²SCAN+rVV10 single point with electric field gradients (10 atoms, 5×5×5 k-mesh): 39 s on 4 vCPUs (Intel Xeon).", "r²SCAN+rVV10 single point (10 atoms, 5×5×5 k-mesh): 49 s on 4 vCPUs (Intel Xeon).", "Together these used 5.9 vCPU-minutes."]}}